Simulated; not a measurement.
{"formula": "Mo6SbS8", "space_group": "R-3", "property": "Bader charges", "method": {"name": "r²SCAN, with Bader's analysis of the density", "program": "our DFT code", "known_error": "In our tests on over 100 crystals, our DFT code's and VASP's mean charges of an element differed by 0.01 e in the median, and by about 0.3 e at most, in perchlorates, where our DFT code's match a calculation with all the electrons."}, "notes": ["Sites are numbered by element in the order of the structure's list, and are given only where an element's atoms differ by 0.05 e or more.", "A Bader charge is not an oxidation state: in a salt it's usually smaller, and in an alloy it also counts how the atoms share the space.", "Our own script averages the atoms' charges, and gives any maximum of the density on a bond between two like atoms of a non-metal or metalloid to those atoms.", "Electrons between the atoms, as in an electride, count as an atom's unless the density has a maximum there.", "The values leave out spin–orbit coupling."], "values": {"mean_charges_e": {"Mo": 1.0, "Sb": 1.19, "S": -0.9}, "charges_of_unlike_sites_e": {"S1": -0.86, "S2": -0.91}, "mean_basin_volumes_Å3": {"Mo": 13.2, "Sb": 22.5, "S": 21.9}}, "structure": {"cell": {"a": 9.249, "c": 11.221}, "sites": [["Mo", "18f", 0.0159, 0.1738, 0.4011], ["Sb", "3a", 0, 0, 0], ["S", "6c", 0, 0, 0.2374], ["S", "18f", 0.0053, 0.3804, 0.2528]], "relaxed_in": "r²SCAN", "starting_structure": "a calculated one from the Materials Project"}, "ground_state": {"method": "r²SCAN", "program": "our DFT code", "energy_above_hull_meV_per_atom": 88, "magnetic_order": "none"}, "run_times": {"this_property": ["Our DFT code, r²SCAN single point with Bader charges (15 atoms, 324 k-points): 12 s on 16 vCPUs (AMD EPYC)."]}}